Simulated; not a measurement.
{"formula": "LaScZn2", "space_group": "P4/mmm", "property": "relaxed structure and formation energy", "method": {"name": "r²SCAN", "program": "dft", "known_error": "On alloys and other crystals with few anions or none in our tests, it missed measured formation enthalpies by 0.05 eV per atom and volumes by 1.5% on average. Its competing phases and elements may have used any of our builds. Put on one zero, their energies agreed within 0.13 meV per atom in nine of ten, but about one magnetic run in fifty ended in another state."}, "notes": ["A learned potential took the relaxation's first steps, and DFT finished it. No distortion of lower symmetry was looked for, except any that an order of spins or orbitals brings, so the crystal may be unstable against one.", "The hull is built from a list of measured and predicted phases of these elements, in the same method. Most of those were relaxed by a learned potential and then loosely by DFT, which in a few left the potential's cell as it was.", "In our tests the cohesive energies of 22 transition metals missed by 0.4 eV per atom on average, and a compound carries its elements' errors in proportion.", "The states at the Fermi level are averaged over about 0.1 eV.", "The formation energy is relative to double hcp La, hcp Sc (ferromagnetic in r²SCAN, unlike the real metal; the moments lower that metal by about 40 meV per Sc atom) and hcp Zn."], "caution": "Some of these results are doubtful; see the notes after them.", "values": {"formation_energy_eV_per_atom": -0.342, "energy_above_hull_meV_per_atom": 26, "cohesive_energy_eV_per_atom": 3.07, "band_gap_eV": 0.0, "states_at_fermi_level_per_eV_per_atom": 0.8, "unenhanced_sommerfeld_coefficient_mJ_per_K2_per_mol_of_atoms": 1.88, "density_g_per_cm3": 5.9, "volume_Å3_per_atom": 22.15, "magnetic_order": "ferromagnetic", "kind_of_order_is_decided_in_this_method": false, "net_moment_μB_per_formula_unit": 0.51, "dimensions_of_bonding": 3, "is_polar": false, "nearest_neighbours_Å": {"Sc–Zn": 2.86, "La–Zn": 3.3}, "neighbours": {"La": "8 Zn at 3.30 Å, 4 La at 3.49 Å and 2 Sc at 3.63 Å", "Sc": "8 Zn at 2.86 Å, 4 Sc at 3.49 Å and 2 La at 3.63 Å", "Zn": "4 Sc at 2.86 Å, 1 Zn at 2.90 Å and 4 La at 3.30 Å"}, "lowest_mixture_of_other_formulas": [{"formula": "LaZn", "space_group": "Pm-3m", "share_of_atoms": 0.5, "formation_energy_eV_per_atom": -0.329, "structure_is_from": "the Materials Project"}, {"formula": "ScZn", "space_group": "Pm-3m", "share_of_atoms": 0.5, "formation_energy_eV_per_atom": -0.407, "structure_is_from": "the Materials Project"}], "energy_above_that_mixture_meV_per_atom": 26}, "structure": {"cell": {"a": 3.493, "c": 7.264}, "sites": [["La", "1a", 0, 0, 0], ["Sc", "1b", 0, 0, 0.5], ["Zn", "2h", 0.5, 0.5, 0.3003]], "relaxed_in": "r²SCAN", "before_relaxation": {"source": "a calculated one from the Alexandria database", "space_group": "P4/mmm", "cell": {"a": 3.495, "c": 7.334}, "sites": [["La", "1a", 0, 0, 0], ["Sc", "1b", 0, 0, 0.5], ["Zn", "2h", 0.5, 0.5, 0.2969]]}}, "notes_on_the_results": {"notes": ["Another structure of this formula, one built by analogy with a form of ErScZn₂, in space group Fm-3m, lies 48 meV per atom above the crystal.", "The magnetic order is undecided, since the lowest states are too close to rank with confidence. DFT often gives a metal weak moments that the real one lacks, so this one's may not be real."]}, "run_times": {"relaxation_and_ground_state": ["The learned potential PET-MAD, first guess at the structure, which DFT may not use (4 atoms): 11 s on 4 vCPUs (Intel Xeon).", "r²SCAN single point, 9 runs: from 6 s (4 atoms, 486 k-points, light settings) to 33 s (8 atoms, 256 k-points, spin-polarised, light settings) on 4 vCPUs (AMD EPYC), summing to 2.6 min.", "r²SCAN single point (8 atoms, 1,176 k-points, spin-polarised): 28 s on 16 vCPUs (AMD EPYC).", "r²SCAN relaxation (4 atoms, 432 k-points, spin-polarised, 5 steps): 23 s on 4 vCPUs (AMD EPYC).", "r²SCAN relaxation (4 atoms, 2,352 k-points, spin-polarised, 4 steps): 18 s on 16 vCPUs (AMD EPYC).", "r²SCAN single point with band energies (4 atoms, 2,352 k-points, bands at 242 k-points, spin-polarised): 14 s on 16 vCPUs (AMD EPYC).", "Together these used 29 vCPU-minutes."]}}